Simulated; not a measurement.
{"formula": "Bi2Ti2O7", "space_group": "C2/m", "property": "orbital make-up of the electronic states", "method": {"name": "r²SCAN, with Löwdin's projections of the states", "program": "our DFT code", "known_error": "In our tests on 61 crystals, our DFT code and VASP agreed within 0.05 eV on a centre and 1 point on a share nine times in ten, but another choice of orbitals often changes a share by 10 to 60% of itself, and typically moves a centre by 0.1 eV, or by 0.3 for an early metal's d and 0.7 for a metal's p."}, "notes": ["Our DFT code projects the states on free atoms' orbitals, made orthogonal by Löwdin's method, and our own script averages over energy, so counts and shares are approximate.", "A shell's centre is the mean energy of the middle 80% of its filled states, over all its element's atoms, and its marks are the means around their 10% and 90% points. Its count includes its share of the bonds, so a formally empty shell has one too.", "What a shell has below the lowest energy that is counted, as in the 2s bands of N, O and F, is left out, so its count can be short.", "Energies are from the valence-band top, and states are counted down to −12 eV, or −17 for Bi 6s. A shell may have gaps between its marks, so its centre is a mean and needn't be a level. Weight in a distant band can pull a mark far out, and the centre too.", "The shares of the highest filled and the lowest empty state are means over any states that are degenerate with them. Those within 0.3 eV can differ, since a flatter band nearby can outweigh that state.", "The rest of the states lies in shells that aren't named, such as most elements' outer s, or in no orbital, as between the atoms. Most metals' empty p shells aren't projected on, so their neighbours' counts and shares take in part of that weight.", "These states are calculated without spin–orbit coupling, which would split Bi 6p.", "The remaining notes are on the crystal's structure and ground state.", "With spin–orbit coupling a gap in r²SCAN is usually too narrow, so it needn't be nearer the real one than the gap without."], "structure": {"cell": {"a": 7.599, "b": 8.202, "c": 5.18, "beta": 96.19}, "sites": [["Bi", "4g", 0, 0.2845, 0], ["Ti", "4i", 0.2391, 0, 0.4595], ["O", "2c", 0, 0, 0.5], ["O", "4i", 0.3922, 0, 0.7719], ["O", "8j", 0.2254, 0.3278, 0.7408]], "relaxed_in": "r²SCAN", "starting_structure": "a calculated one from the Alexandria database"}, "values": {"filled_shells": {"Bi 6s": {"electrons_per_atom": 1.7, "centre_eV": -8.1, "lower_mark_eV": -9.9, "upper_mark_eV": -0.9}, "Bi 6p": {"electrons_per_atom": 1.3, "centre_eV": -3.94, "lower_mark_eV": -4.9, "upper_mark_eV": -1.6}, "Ti 3d": {"electrons_per_atom": 2.0, "centre_eV": -3.18, "lower_mark_eV": -4.6, "upper_mark_eV": -1.5}, "O 2p": {"electrons_per_atom": 4.9, "centre_eV": -2.67, "lower_mark_eV": -4.6, "upper_mark_eV": -1.0}}, "shares_within_0.3_eV_of_the_valence_band_top_percent": {"O 2p": 70, "Bi 6s": 16, "Bi 6p": 6, "Ti 3d": 6, "the rest": 2}, "shares_within_0.3_eV_of_the_conduction_band_bottom_percent": {"Ti 3d": 56, "Bi 6p": 27, "O 2p": 7, "Bi 6s": 1, "the rest": 10}, "shares_of_the_highest_filled_state_percent": {"O 2p": 65, "Bi 6s": 18, "Ti 3d": 8, "Bi 6p": 8, "the rest": 1}, "shares_of_the_lowest_empty_state_percent": {"Ti 3d": 48, "Bi 6p": 30, "O 2p": 7, "the rest": 15}}, "ground_state": {"method": "r²SCAN", "program": "our DFT code", "energy_above_hull_meV_per_atom": 47, "magnetic_order": "none"}, "notes_on_the_results": {"notes": ["The remaining notes are on the crystal's structure and ground state.", "Another structure of this formula, one from the Materials Project in space group Pna2_1, lies 29 meV per atom below the crystal.", "Without spin–orbit coupling, a wide gap in r²SCAN of an oxide of Bi is typically within about 10% of the measured edge of absorption."]}, "run_times": {"this_property": ["Our DFT code, r²SCAN single point with density of states (11 atoms, 5×5×5 k-mesh, 1,100-point k-mesh for the density of states): 27 s on 16 vCPUs (AMD EPYC)."]}}